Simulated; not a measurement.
{"material": "amorphous Al₂SiO₅", "defect": "interstitial N", "method": "These results are calculated by density functional theory, in the hybrid HSE06 unless a key names another functional. The film is modelled by 6 periodic cells, with no surface, which were chosen from 8 for a low energy, a wide gap and few dangling bonds. First the learned potential PET-MAD-S 1.6 quenched them from the melt at about 70 K/ps, with springs to keep hot anions from pairing. r²SCAN then aged each by keeping whichever of over 100 local disturbances lowered it, and r²SCAN+rVV10 relaxed it to zero stress. Plain r²SCAN then relaxed its atoms once more. Each site is a random hollow of a cell. The film only relaxes about the defect, and isn't melted or annealed with it, so an impurity that was there during growth may be bonded otherwise. The search can move the defect by a bond or more, and to another place at each charge. Our plane-wave PAW DFT code relaxed each charge at fixed volume and spin, first in r²SCAN (500 eV) from distorted starts and from the neighbouring charges' structures, and then in HSE06 (450 eV) from the best of those, at the k-point (¼, ¼, ¼), with Γ too for the band edges. Spin–orbit coupling and zero-point motion are left out. Charged cells have Kumagai and Oba's correction, and vertical levels that of Gake et al., both in our own code, with the film's dielectric constants from perturbation theory in r²SCAN, at Γ in one to three of its cells.", "known_error": "In our tests, mostly on vacancies, H and main-group guests in oxides and nitrides, a site's thermodynamic level in HSE06 moved by 0.05 eV in VASP at the same structures (root mean square), by 0.2 in a cell four times as large, and by 0.2 with 60% more starts, which moved a mean of six sites by 0.1. Most hardly moved, and a few by 1 eV or more. Those starts moved HSE06's vertical levels by 0.4 eV, and formation energies in both HSE06 and r²SCAN by 0.2, apart from two sites in Si₃N₄. Where we compared them, HSE06's gaps of such cells lay from about 1.5 eV under measured ones (SiO₂ and AlN) to about 1 over (Nb₂O₅), so whether a level near an edge is in a real film's gap isn't settled.", "check_against_measurements": "In HSE06, eleven vertical levels in amorphous oxides were 0.9 eV from measured absorption, photoemission and detrapping energies (root mean square), which misses our bar of 0.6, though an absorption also has the attraction that these leave out. The error in a change was 1.2 eV, against 2.1 for predicting none. HSE06's thermodynamic levels in two silicate glasses failed against redox potentials in melts: under 80% of pairs were in order, and changes were worse than predicting none. A melt compensates each charge and these cells don't, and the errors follow the defect's charge, by about 1 eV for each unit.", "warnings": ["Some of these results are doubtful; see the notes after them."], "definitions": "A level is the Fermi level at which two relaxed charges are equal in energy, whatever barrier lies between them. A vertical level keeps the atoms of its first charge, and has no attraction between electron and hole. Each method's edges are its own highest filled and lowest empty levels of the same cell with nothing added. They can be tail states, and they and the film's own traps can lie on the miscoordinated atoms that a fast quench leaves. U is the level at which a charge gains an electron less that at which it loses one. It is given only at sites where every carrier is on or beside the defect, so its mean needn't be the difference of the mean levels. A carrier counts as spread if under about half of it lies in a sphere of 15 atoms' volume. So small a cell can't hold a shallow, hydrogen-like state. A state with no unpaired electron is spin-restricted. Each method has its own state of each charge, which is the lowest that it found, except that one with a spread carrier has to be 0.7 eV lower to count, and one with a carrier trapped elsewhere 0.5 eV. Charges that weren't tried can be lower, as the film itself can trap further carriers. A bond is any contact within 0.45 Å of the covalent radii's sum that no third atom bridges at over 80°. Formation energies have the Fermi level at the method's own valence edge, and exchange atoms with N₂ molecules. They leave out what the glass itself gained, where undoing the defect shows a gain. An atom's spin or share is that in its Voronoi cell.", "charges_tried": ["+1", "0", "−1", "−2"], "charges_left_out_as_too_large_for_the_cell": ["−3"], "site": "1 of 6", "place_angstrom": [4.67, 9.52, 1.38], "the_host_cells_atoms_by_number_of_bonds_in_r2scan": {"Al": {"4": 12, "5": 13, "6": 3}, "O": {"2": 24, "3": 45, "4": 1}, "Si": {"4": 14}}, "structure_before_relaxing_made_from_the_r2scan_host": {"lattice_angstrom": [[10.888, -0.079, 0.118], [-0.082, 11.377, -0.015], [0.118, -0.008, 10.495]], "positions_angstrom": {"Al1": [5.5, 3.49, 6.56], "Al2": [3.25, 6.73, 4.83], "Al3": [6.66, 0.63, 7.4], "Al4": [4.6, 1.28, 4.13], "Al5": [5.58, 9.27, 8.54], "Al6": [2.95, 8.2, 7.09], "Al7": [7.07, 10.8, 4.66], "Al8": [3.41, 3.93, 8.96], "Al9": [7.32, 7.3, 9.79], "Al10": [5.55, 6.61, 2.05], "Al11": [2.22, 10.09, 4.27], "Al12": [3.29, 8.35, 0.02], "Al13": [9.61, 1.82, 4.29], "Al14": [3.8, 2.05, 1.01], "Al15": [4.62, 9.95, 5.51], "Al16": [9.02, 7.96, 2.28], "Al17": [9.33, 3.24, 0.22], "Al18": [4.74, 3.98, 3.48], "Al19": [0.73, 3.46, 8.5], "Al20": [0.29, 7.69, 0.63], "Al21": [0.45, 5.85, 3.08], "Al22": [9.62, 0.6, 8.81], "Al23": [5.57, 4.76, 10.39], "Al24": [9.42, -0.14, 6.18], "Al25": [1.47, 1.46, 10.24], "Al26": [2.8, 3.67, 5.83], "Al27": [2.96, 6.21, 1.85], "Al28": [4.69, -0.07, 9.98], "O29": [5.91, 11.35, 5.91], "O30": [1.87, 6.25, 0.49], "O31": [9.1, 10.78, 9.96], "O32": [1.72, 8.86, 0.59], "O33": [4.51, 9.3, 7.14], "O34": [0.99, 4.33, 2.47], "O35": [4.35, 5.15, 2.04], "O36": [3.22, 8.73, 5.03], "O37": [10.42, 9.11, 1.55], "O38": [6.43, 4.31, 2.99], "O39": [10.54, 5.6, 7.31], "O40": [1.7, 6.98, 6.1], "O41": [3.65, 11.17, 4.59], "O42": [5.31, 0.79, 0.88], "O43": [8.51, 4.02, 7.63], "O44": [0.67, 11.32, 0.34], "O45": [1.83, 0.62, 6.98], "O46": [5.75, 11.18, 8.64], "O47": [1.2, 3.31, 6.74], "O48": [8.55, 3.14, 4.03], "O49": [3.86, 3.46, 7.25], "O50": [7.46, 1.96, 1.91], "O51": [10.23, 4.3, 9.44], "O52": [8.65, 0.37, 4.58], "O53": [5.95, 7.41, 8.39], "O54": [0.13, 1.73, 8.78], "O55": [10.65, 5.82, 4.75], "O56": [7.1, 9.13, 9.48], "O57": [8.29, 8.26, 0.65], "O58": [6.04, 5.1, 6.8], "O59": [0.31, 7.16, 9.46], "O60": [4.07, 7.54, 1.37], "O61": [4.59, 5.35, 8.96], "O62": [3.29, 0.87, 10.16], "O63": [10.76, 2.5, 0.82], "O64": [1.71, 10.34, 2.67], "O65": [2.11, 6.65, 3.3], "O66": [5.18, 2.76, 5.01], "O67": [10.33, 6.69, 2.04], "O68": [6.23, 6.29, 0.43], "O69": [0.82, 10.29, 5.3], "O70": [8.49, 6.39, 8.93], "O71": [5.0, 6.9, 3.96], "O72": [6.0, 9.29, 4.45], "O73": [4.32, 2.37, 2.73], "O74": [2.09, 2.12, 1.46], "O75": [2.94, 7.51, 8.95], "O76": [10.37, 10.71, 7.55], "O77": [4.47, 9.56, 9.96], "O78": [8.22, 9.8, 5.94], "O79": [1.95, 5.09, 8.53], "O80": [2.09, 2.92, 9.43], "O81": [8.64, 4.15, 1.52], "O82": [7.24, 10.61, 1.37], "O83": [10.53, 1.4, 5.81], "O84": [4.4, 3.42, 10.45], "O85": [9.08, 8.65, 3.85], "O86": [10.01, 7.87, 6.25], "O87": [4.07, 6.78, 6.61], "O88": [3.51, 4.82, 4.71], "O89": [7.44, 7.35, 5.41], "O90": [6.46, 2.4, 7.64], "O91": [2.37, 2.19, 4.96], "O92": [6.1, 0.36, 3.41], "O93": [8.39, 0.65, 7.43], "O94": [6.95, 4.0, 9.73], "O95": [1.82, 9.41, 7.62], "O96": [7.05, 7.41, 2.75], "O97": [10.97, 1.81, 3.29], "O98": [8.54, 2.11, 9.55], "Si99": [5.19, 6.17, 7.63], "Si100": [6.59, 0.62, 1.87], "Si101": [9.37, 5.23, 8.34], "Si102": [0.11, 6.65, 5.99], "Si103": [1.21, 1.78, 6.04], "Si104": [7.61, 3.11, 8.62], "Si105": [8.76, 8.36, 5.39], "Si106": [0.76, 2.8, 2.06], "Si107": [6.39, 7.7, 4.22], "Si108": [1.0, 10.53, 6.9], "Si109": [7.76, 3.45, 2.67], "Si110": [1.74, 6.44, 9.34], "Si111": [7.97, 9.81, 0.13], "Si112": [0.88, 10.13, 1.33], "N113": [4.67, 9.52, 1.38]}}, "gap_in_hse06_ev": 5.77, "gap_in_r2scan_ev": 4.63, "levels": [{"charges": "+1/0", "above_valence_edge_in_hse06_ev": 2.07, "below_conduction_edge_in_hse06_ev": 3.7, "above_valence_edge_in_r2scan_ev": 1.16}, {"charges": "0/−1", "above_valence_edge_in_hse06_ev": 3.6, "below_conduction_edge_in_hse06_ev": 2.17, "above_valence_edge_in_r2scan_ev": 2.73}, {"charges": "−1/−2", "above_valence_edge_in_hse06_ev": 3.38, "below_conduction_edge_in_hse06_ev": 2.39, "above_valence_edge_in_r2scan_ev": 2.35}, {"charges": "0/−2", "above_valence_edge_in_hse06_ev": 3.49, "below_conduction_edge_in_hse06_ev": 2.28, "above_valence_edge_in_r2scan_ev": 2.54}], "vertical_levels": [{"from_charge": "+1", "to_charge": "0", "above_valence_edge_in_hse06_ev": 4.1, "below_conduction_edge_in_hse06_ev": 1.67}, {"from_charge": "0", "to_charge": "+1", "above_valence_edge_in_hse06_ev": 0.05, "below_conduction_edge_in_hse06_ev": 5.72}, {"from_charge": "0", "to_charge": "−1", "above_valence_edge_in_hse06_ev": 5.8, "below_conduction_edge_in_hse06_ev": -0.03, "notes_on_hse06": ["Here it lies within the conduction band."]}, {"from_charge": "−1", "to_charge": "0", "above_valence_edge_in_hse06_ev": 0.31, "below_conduction_edge_in_hse06_ev": 5.46}, {"from_charge": "−2", "to_charge": "−1", "above_valence_edge_in_hse06_ev": 1.02, "below_conduction_edge_in_hse06_ev": 4.75}], "u_by_charge_in_hse06_ev": {"0": 1.53, "−1": -0.22}, "states_in_hse06": [{"charge": "+1", "unpaired_electrons": 0, "carriers": "on or beside the defect", "lowest_of_the_charges_tried_at_fermi_levels": "below 2.07 eV", "formation_energy_in_hse06_ev": 1.78, "formation_energy_in_r2scan_ev": 2.53, "correction_included_in_hse06_ev": 0.31, "bonds_of_the_added_N": "O at 1.21, Al at 1.98, Al at 2.07 Å", "new_bonds_between_anions": ["O60–N113 at 1.21 Å"], "other_minima": [{"uncorrected_energy_over_this_in_hse06_ev": 0.11, "unpaired_electrons": 0}], "unpaired_electrons_tried_in_either_method": [0, 2], "starts": {"HSE06": 2, "r²SCAN": 23}, "largest_force_ev_per_angstrom": 0.012, "relaxed_positions_of_atoms_that_moved_over_0.15_angstrom": {"Al10": [5.85, 6.15, 2.3], "Al12": [2.84, 8.56, -0.25], "Al16": [8.96, 8.03, 2.45], "Al20": [-0.3, 7.97, 0.43], "Al21": [0.45, 6.11, 3.09], "Al27": [2.74, 5.84, 1.89], "O30": [2.16, 5.95, 0.28], "O31": [9.08, 10.65, 9.83], "O32": [1.27, 8.96, 0.37], "O34": [1.2, 4.65, 2.35], "O37": [10.2, 9.35, 1.73], "O44": [0.57, 11.52, 0.6], "O48": [8.4, 3.14, 4.06], "O55": [10.58, 5.97, 4.7], "O56": [6.94, 9.03, 9.73], "O57": [8.53, 8.19, 0.59], "O59": [0.23, 6.99, 9.55], "O60": [4.81, 7.83, 1.54], "O63": [10.81, 2.7, 0.85], "O64": [1.8, 10.15, 2.61], "O67": [10.31, 6.88, 2.04], "O71": [5.14, 6.8, 4.04], "O74": [2.13, 2.3, 1.53], "O75": [2.75, 7.51, 8.84], "O77": [4.27, 9.59, 9.89], "O79": [1.88, 5.05, 8.39], "O85": [9.01, 8.78, 3.99], "O96": [7.23, 7.31, 2.85], "O97": [10.97, 2.33, 3.4], "Si105": [8.74, 8.44, 5.52], "Si106": [0.82, 3.06, 2.06], "Si112": [0.74, 10.19, 1.41], "N113": [3.65, 7.59, 1.27]}}, {"charge": "0", "unpaired_electrons": 1, "carriers": "on or beside the defect", "lowest_of_the_charges_tried_at_fermi_levels": "above 2.07 eV and below 3.49 eV", "formation_energy_in_hse06_ev": 3.84, "formation_energy_in_r2scan_ev": 3.69, "bonds_of_the_added_N": "O at 1.31, Al at 1.84, Al at 1.85 Å", "new_bonds_between_anions": ["O60–N113 at 1.31 Å"], "atoms_with_most_spin": [{"atom": "N113", "spin": 0.55}, {"atom": "O60", "spin": 0.37, "from_the_added_atom_angstrom": 1.3, "bonds": "N at 1.31, Al at 1.94 Å"}], "unpaired_electrons_tried_in_either_method": [1, 3], "starts": {"HSE06": 1, "r²SCAN": 30}, "largest_force_ev_per_angstrom": 0.039, "relaxed_positions_of_atoms_that_moved_over_0.15_angstrom": {"Al10": [5.86, 6.27, 2.24], "Al12": [2.98, 8.54, -0.15], "Al16": [8.99, 8.01, 2.46], "Al20": [-0.21, 7.94, 0.48], "O30": [1.98, 5.97, 0.44], "O31": [9.09, 10.66, 9.84], "O32": [1.37, 8.91, 0.43], "O34": [0.86, 4.38, 2.56], "O37": [10.24, 9.33, 1.7], "O44": [0.62, 11.44, 0.45], "O55": [10.59, 6.06, 4.69], "O56": [6.99, 9.05, 9.68], "O57": [8.5, 8.2, 0.63], "O59": [0.21, 7.03, 9.53], "O60": [5.05, 7.93, 1.67], "O67": [10.33, 6.85, 2.05], "O68": [6.33, 6.14, 0.49], "O71": [5.17, 6.77, 4.1], "O75": [2.77, 7.5, 8.92], "O77": [4.3, 9.64, 9.84], "O85": [9.04, 8.8, 3.99], "O86": [10.06, 7.99, 6.36], "O89": [7.5, 7.4, 5.56], "O96": [7.29, 7.28, 2.91], "Si105": [8.77, 8.45, 5.53], "N113": [3.83, 7.69, 1.25]}}, {"charge": "−1", "unpaired_electrons": 0, "carriers": "on or beside the defect", "formation_energy_in_hse06_ev": 7.45, "formation_energy_in_r2scan_ev": 6.42, "correction_included_in_hse06_ev": 0.16, "bonds_of_the_added_N": "O at 1.58, Al at 1.90, Al at 1.90, Al at 1.91 Å", "new_bonds_between_anions": ["O41–N113 at 1.58 Å"], "other_minima": [{"uncorrected_energy_over_this_in_hse06_ev": 0.14, "unpaired_electrons": 0}, {"uncorrected_energy_over_this_in_hse06_ev": 0.4, "unpaired_electrons": 2}], "unpaired_electrons_tried_in_either_method": [0, 2], "starts": {"HSE06": 3, "r²SCAN": 35}, "largest_force_ev_per_angstrom": 0.029, "relaxed_positions_of_atoms_that_moved_over_0.15_angstrom": {"Al3": [6.84, 0.65, 7.4], "Al4": [3.92, 1.58, 4.45], "Al6": [3.21, 8.38, 7.01], "Al7": [7.44, 10.66, 4.56], "Al11": [2.11, 9.91, 4.37], "Al15": [4.99, 10.33, 5.49], "Al21": [0.44, 5.76, 2.91], "Al23": [5.5, 4.77, 10.58], "Al24": [9.69, -0.26, 6.21], "Al26": [2.57, 4.17, 5.94], "O29": [6.42, 11.3, 5.89], "O33": [4.74, 9.33, 6.96], "O34": [1.18, 4.39, 2.17], "O35": [4.44, 5.2, 1.9], "O36": [2.8, 8.41, 5.18], "O39": [10.37, 5.49, 7.2], "O40": [1.7, 5.88, 5.8], "O41": [3.84, 11.71, 5.8], "O45": [1.85, 0.8, 7.15], "O47": [1.11, 3.41, 6.86], "O48": [8.45, 2.89, 4.03], "O49": [3.74, 3.63, 7.26], "O50": [7.41, 1.93, 1.77], "O52": [9.03, 0.19, 4.57], "O55": [10.48, 5.33, 4.48], "O56": [7.26, 9.12, 9.2], "O61": [4.53, 5.37, 9.1], "O64": [1.48, 10.13, 2.8], "O69": [0.81, 10.42, 5.45], "O72": [6.19, 9.24, 4.55], "O73": [4.18, 2.42, 2.84], "O76": [10.53, 10.72, 7.71], "O78": [8.6, 9.61, 6.0], "O82": [7.11, 10.6, 1.0], "O85": [9.04, 8.74, 3.7], "O86": [10.37, 7.57, 5.74], "O88": [3.65, 4.85, 4.63], "O89": [7.66, 7.24, 5.29], "O91": [2.38, 2.43, 5.1], "O92": [6.55, 0.06, 3.33], "O93": [8.57, 0.62, 7.41], "O95": [2.08, 9.55, 7.63], "O97": [11.09, 2.09, 3.42], "Si102": [0.07, 6.12, 5.71], "Si103": [1.25, 1.93, 6.18], "Si105": [8.98, 8.24, 5.24], "Si108": [1.15, 10.66, 7.03], "Si111": [8.0, 9.8, -0.06], "N113": [3.63, 11.06, 4.38]}}, {"charge": "−2", "unpaired_electrons": 1, "carriers": "on or beside the defect", "lowest_of_the_charges_tried_at_fermi_levels": "above 3.49 eV", "formation_energy_in_hse06_ev": 10.83, "formation_energy_in_r2scan_ev": 8.78, "correction_included_in_hse06_ev": 0.63, "bonds_of_the_added_N": "Al at 1.83, Al at 1.85 Å", "atoms_with_most_spin": [{"atom": "N113", "spin": 0.85}], "other_minima": [{"uncorrected_energy_over_this_in_hse06_ev": 0.14, "unpaired_electrons": 1}], "unpaired_electrons_tried_in_either_method": [1], "starts": {"HSE06": 2, "r²SCAN": 29}, "largest_force_ev_per_angstrom": 0.026, "relaxed_positions_of_atoms_that_moved_over_0.15_angstrom": {"Al4": [4.33, 0.59, 3.28], "Al12": [3.63, 9.17, 1.07], "Al20": [0.52, 7.66, 0.69], "Al26": [3.19, 3.44, 5.61], "Al27": [3.08, 6.34, 1.83], "O32": [1.89, 8.91, 0.85], "O42": [5.6, 1.02, 0.68], "O50": [7.7, 1.9, 1.99], "O60": [4.25, 7.67, 1.68], "O64": [1.47, 10.42, 2.82], "O66": [4.99, 3.02, 5.07], "O71": [5.11, 6.8, 4.02], "O75": [2.98, 7.48, 8.72], "O88": [3.43, 4.83, 4.55], "O91": [2.21, 2.19, 4.92], "O92": [6.15, 0.28, 3.28], "Si100": [6.74, 0.64, 1.77], "Si110": [1.86, 6.54, 9.32], "N113": [3.85, 10.81, 1.87]}}], "notes_on_the_results": {"warnings": ["HSE06 often shares a hole between two O in silica, as at five of our six sites of Al there, where spin resonance finds it on one."]}}